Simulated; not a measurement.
{"formula": "ScZr2Sb2", "space_group": "P4/mbm", "property": "orbital make-up of the electronic states", "method": {"name": "r²SCAN, with Löwdin's projections of the states", "program": "our DFT code", "known_error": "In our tests on 61 crystals, our DFT code and VASP agreed within 0.05 eV on a centre and 1 point on a share nine times in ten, but another choice of orbitals often changes a share by 10 to 60% of itself, and typically moves a centre by 0.1 eV, or by 0.3 for an early metal's d and 0.7 for a metal's p."}, "notes": ["Our DFT code projects the states on free atoms' orbitals, made orthogonal by Löwdin's method, and our own script averages over energy, so counts and shares are approximate.", "A shell's centre is the mean energy of the middle 80% of its filled states, over all its element's atoms, and its marks are the means around their 10% and 90% points. Its count includes its share of the bonds, so a formally empty shell has one too.", "Energies are from the Fermi level, and states are counted down to −17 eV. A shell may have gaps between its marks, so its centre is a mean and needn't be a level. Weight in a distant band can pull a mark far out, and the centre too.", "Densities of states are of both spins, and are converged to about 5%, except beside narrow peaks and in dips. Those at the Fermi level are averaged over about 0.1 eV, so beside a steep edge they take in its tail.", "The rest of the states lies in shells that aren't named, such as most elements' outer s, or in no orbital, as between the atoms. Most metals' empty p shells aren't projected on, so their neighbours' counts and shares take in part of that weight.", "The d shell of Sc is wide enough to take in part of the neighbours' states, so its weight in the filled states and at the Fermi level can be too high.", "These states are calculated without spin–orbit coupling, which would split Sb 5p."], "values": {"filled_shells": {"Sc 3d": {"electrons_per_atom": 1.9, "centre_eV": -1.45, "lower_mark_eV": -5.1, "upper_mark_eV": -0.2}, "Zr 4d": {"electrons_per_atom": 3.3, "centre_eV": -2.03, "lower_mark_eV": -6.1, "upper_mark_eV": -0.3}, "Sb 5s": {"electrons_per_atom": 1.5, "centre_eV": -10.24, "lower_mark_eV": -11.2, "upper_mark_eV": -8.1}, "Sb 5p": {"electrons_per_atom": 3.7, "centre_eV": -3.59, "lower_mark_eV": -5.3, "upper_mark_eV": -1.7}}, "states_at_the_fermi_level_per_eV_per_atom": 0.51, "mean_states_per_eV_per_atom_in_ranges_from_the_fermi_level": {"−1.5 to 0 eV": 0.68, "−0.3 to 0 eV": 0.78, "0 to 0.3 eV": 0.35, "0 to 1.5 eV": 0.71}, "shares_at_the_fermi_level_percent": {"Zr 4d": 57, "Sc 3d": 32, "Sb 5p": 4, "Sb 5s": 1, "the rest": 7}, "states_at_the_fermi_level_per_eV_per_atom_of_its_element": {"Sc 3d": 0.81, "Zr 4d": 0.72, "Sb 5s": 0.009, "Sb 5p": 0.051}}, "structure": {"cell": {"a": 7.75, "c": 3.83}, "sites": [["Sc", "2a", 0, 0, 0], ["Zr", "4h", 0.1496, 0.6496, 0.5], ["Sb", "4g", 0.3522, 0.8522, 0]], "relaxed_in": "r²SCAN", "starting_structure": "a calculated one from the Alexandria database"}, "ground_state": {"method": "r²SCAN", "program": "our DFT code", "energy_above_hull_meV_per_atom": 83, "magnetic_order": "none"}, "notes_on_the_results": {"notes": ["Within 1.5 eV of the Fermi level the density of states, per eV and atom and averaged over about 0.1 eV, is highest (1.12) at the upper end of that range. Within 1.5 eV of the Fermi level it is lowest (0.23) at −1.40 eV."]}, "run_times": {"this_property": ["Our DFT code, r²SCAN single point with density of states (10 atoms, 225 k-points, 1,377-point k-mesh for the density of states): 17 s on 16 vCPUs (AMD EPYC)."]}}